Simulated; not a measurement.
{"formula": "Ca3FeRhO6", "space_group": "R-3c", "property": "Raman spectrum", "method": {"name": "harmonic modes at Γ, from force constants by displacements in r²SCAN+U, and Raman tensors by perturbation theory in PBEsol, with Placzek's formula for a powder's areas at 532 nm and 300 K, off resonance", "program": "The DFT code, with our own scripts for the modes, their symmetries and their areas", "known_error": "In our tests on 11 magnets with a gap, ten of them with a U, half of 62 measured Raman lines were met within 1.2%, and nine in ten within 3.8%."}, "notes": ["Strongest means of largest area. Widths aren't calculated, and a narrow line may stand taller.", "At third order the DFT code takes a magnet only in a GGA without a U, whose gap is usually far too narrow, and the response may then be several times too large. So the lines' areas, the permittivity and any longitudinal frequency are unsettled, and nothing that rests on them counts as a value.", "Only a few kinds of bond are examined in naming a mode's motion, so it may also stretch others.", "The magnetic order has less symmetry than the atoms, and the modes are averaged over its domains, so any splitting that it causes is left out.", "Scattering by magnons is left out.", "The remaining notes are on the crystal's structure and ground state.", "In our tests on oxides, the gap in r²SCAN with a U missed measured ones by 0.5 eV on average, and was about as often too wide as too narrow.", "r²SCAN+U can choose the wrong magnetic order, or give one to a crystal that really has none."], "caution": "Some of these results are doubtful; see the notes after them.", "values": {"lines_allowed_by_symmetry": 14, "strongest_line_cm-1": null, "strongest_line_percent_of_area": null, "strongest_line_efficiency_1e-9_per_cm_per_sr": null, "total_efficiency_1e-9_per_cm_per_sr": null, "lines": [{"frequency_cm-1": 146, "symmetry": "Eg", "area_percent_of_strongest": null, "kinetic_energy_and_motion": "Ca 39%, Fe 38%, O 23%"}, {"frequency_cm-1": 172, "symmetry": "Eg", "area_percent_of_strongest": null, "kinetic_energy_and_motion": "Ca 68%, O 18%"}, {"frequency_cm-1": 189, "symmetry": "A1g", "area_percent_of_strongest": null, "kinetic_energy_and_motion": "Ca 98%"}, {"frequency_cm-1": 198, "symmetry": "Eg", "area_percent_of_strongest": null, "kinetic_energy_and_motion": "Ca 67%, O 29%"}, {"frequency_cm-1": 214, "symmetry": "A1g", "area_percent_of_strongest": null, "kinetic_energy_and_motion": "O 99%"}, {"frequency_cm-1": 253, "symmetry": "Eg", "area_percent_of_strongest": null, "kinetic_energy_and_motion": "O 56%, Ca 43%"}, {"frequency_cm-1": 255, "symmetry": "Eg", "area_percent_of_strongest": null, "kinetic_energy_and_motion": "O 52%, Ca 39%; stretches Fe–O"}, {"frequency_cm-1": 310, "symmetry": "Eg", "area_percent_of_strongest": null, "kinetic_energy_and_motion": "O 69%, Fe 16%"}, {"frequency_cm-1": 372, "symmetry": "Eg", "area_percent_of_strongest": null, "kinetic_energy_and_motion": "O 56%, Ca 27%, Fe 18%"}, {"frequency_cm-1": 384, "symmetry": "Eg", "area_percent_of_strongest": null, "kinetic_energy_and_motion": "O 98%"}, {"frequency_cm-1": 468, "symmetry": "A1g", "area_percent_of_strongest": null, "kinetic_energy_and_motion": "O 100%; stretches Fe–O"}, {"frequency_cm-1": 600, "symmetry": "Eg", "area_percent_of_strongest": null, "kinetic_energy_and_motion": "O 100%; stretches Rh–O"}, {"frequency_cm-1": 629, "symmetry": "Eg", "area_percent_of_strongest": null, "kinetic_energy_and_motion": "O 99%; stretches Rh–O"}, {"frequency_cm-1": 660, "symmetry": "A1g", "area_percent_of_strongest": null, "kinetic_energy_and_motion": "O 99%; stretches Rh–O"}], "optical_modes_by_where_symmetry_allows_them": {"Raman": "4A1g + 10Eg", "infrared": "6A2u + 11Eu", "neither Raman nor infrared": "5A1u + 6A2g"}, "mean_electronic_permittivity_in_PBEsol": null}, "structure": {"cell": {"a": 9.144, "c": 10.783}, "sites": [["Ca", "18e", 0.3691, 0, 0.25], ["Fe", "6a", 0, 0, 0.25], ["Rh", "6b", 0, 0, 0], ["O", "36f", 0.0204, 0.1785, 0.3792]], "relaxed_in": "r²SCAN+U (U = 2.5 eV on Fe)", "starting_structure": "a measured one from the Crystallography Open Database"}, "ground_state": {"method": "r²SCAN+U", "program": "dft", "energy_above_hull_meV_per_atom": 10, "magnetic_order": "antiferromagnetic"}, "notes_on_the_results": {"notes": ["By the unsettled areas, the line of largest area, at 468 cm⁻¹ and of symmetry A1g, has an efficiency of 21027 × 10⁻⁹ per cm and steradian, and 86% of the area of all the lines. Together, they have 24578 × 10⁻⁹ per cm and steradian.", "In the vibration at 468 cm⁻¹, with the largest move of an atom taken as 0.1 Å, the first-order changes of length include +0.02 Å for Rh–O (2.02 Å long), −0.09 Å for Fe–O (2.08 Å long) and −0.02 to +0.10 Å for Ca–O (2.31 to 2.58 Å long, and changing most at 2.58).", "With a least direct gap of only 0.79 eV in PBEsol, the Raman strengths are rough, and in our test a gap of 1.2 eV gave ZnO the wrong strongest line. They grow fast as a gap narrows, so any error in the gap shows in them, and a laser of 2.33 eV that is near the real gap, or above it, gives other strengths, by resonance.", "A separate calculation of its harmonic spectrum, by frozen waves, found no imaginary mode at its own wavevectors."]}, "run_times": {"this_property": ["r²SCAN+U finite-difference Γ-point phonons with their ground state (44 atoms, 36 k-points, spin-polarised): 88 min on 16 vCPUs (AMD EPYC).", "PBEsol single point, 2 runs (44 atoms, spin-polarised): 17 s (24 k-points) and 41 s (72 k-points) on 16 vCPUs (AMD EPYC).", "PBEsol DFPT Raman tensors and χ⁽²⁾ with their ground state (44 atoms, 36 k-points, 4×4×4 k-mesh for the field's response in a reduced basis, spin-polarised): 53 min on 32 vCPUs (AMD EPYC).", "PBEsol single point with band energies, 3 runs (44 atoms, 72 k-points, spin-polarised): from 46 s (bands at 16 k-points) to 1.9 min (bands at 109 k-points) on 16 vCPUs (AMD EPYC), summing to 3.5 min.", "Together these used 53 vCPU-hours."]}}